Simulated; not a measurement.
{"formula": "SrCuBi2", "space_group": "P4/nmm", "property": "orbital make-up of the electronic states", "method": {"name": "r²SCAN+rVV10, with Löwdin's projections of the states", "program": "our DFT code", "known_error": "In our tests on 61 crystals, our DFT code and VASP agreed within 0.05 eV on a centre and 1 point on a share nine times in ten, but another choice of orbitals often changes a share by 10 to 60% of itself, and typically moves a centre by 0.1 eV, or by 0.3 for an early metal's d and 0.7 for a metal's p."}, "notes": ["Our DFT code projects the states on free atoms' orbitals, made orthogonal by Löwdin's method, and our own script averages over energy, so counts and shares are approximate.", "A shell's centre is the mean energy of the middle 80% of its filled states, over all its element's atoms, and its marks are the means around their 10% and 90% points. Its count includes its share of the bonds, so a formally empty shell has one too.", "Energies are from the Fermi level, and states are counted down to −12 eV, or −17 for Bi 6s and Bi 6p. A shell may have gaps between its marks, so its centre is a mean and needn't be a level. Weight in a distant band can pull a mark far out, and the centre too.", "Densities of states are of both spins, and are converged to about 5%, except beside narrow peaks and in dips. Those at the Fermi level are averaged over about 0.1 eV, so beside a steep edge they take in its tail.", "The rest of the states lies in shells that aren't named, such as most elements' outer s, or in no orbital, as between the atoms. Most metals' empty p shells aren't projected on, so their neighbours' counts and shares take in part of that weight.", "The empty d shell of Sr is projected on for the shares, and not for the counts.", "The d shell of Sr is wide enough to take in part of the neighbours' states, so its weight at the Fermi level can be too high.", "These states are calculated without spin–orbit coupling, which would split Bi 6p."], "structure": {"origin_choice": 2, "cell": {"a": 4.583, "c": 10.512}, "sites": [["Sr", "2c", 0.25, 0.25, 0.2386], ["Cu", "2a", 0.75, 0.25, 0], ["Bi", "2b", 0.75, 0.25, 0.5], ["Bi", "2c", 0.25, 0.25, 0.8624]], "relaxed_in": "r²SCAN+rVV10", "starting_structure": "a calculated one from the Alexandria database"}, "values": {"filled_shells": {"Cu 3d": {"electrons_per_atom": 9.8, "centre_eV": -2.95, "lower_mark_eV": -3.6, "upper_mark_eV": -2.1}, "Bi 6s": {"electrons_per_atom": 1.8, "centre_eV": -10.8, "lower_mark_eV": -11.8, "upper_mark_eV": -6.9}, "Bi 6p": {"electrons_per_atom": 3.9, "centre_eV": -2.3, "lower_mark_eV": -4.6, "upper_mark_eV": -0.5}}, "states_at_the_fermi_level_per_eV_per_atom": 0.44, "mean_states_per_eV_per_atom_in_ranges_from_the_fermi_level": {"−1.5 to 0 eV": 0.61, "−0.3 to 0 eV": 0.53, "0 to 0.3 eV": 0.39, "0 to 1.5 eV": 0.27}, "shares_at_the_fermi_level_percent": {"Bi 6p": 64, "Sr 4d": 20, "Cu 3d": 9, "Bi 6s": 2, "the rest": 4}, "states_at_the_fermi_level_per_eV_per_atom_of_its_element": {"Sr 4d": 0.35, "Cu 3d": 0.17, "Bi 6s": 0.016, "Bi 6p": 0.57}}, "ground_state": {"method": "r²SCAN+rVV10", "program": "our DFT code", "energy_above_hull_meV_per_atom": 86, "magnetic_order": "none"}, "notes_on_the_results": {"notes": ["Within 1.5 eV of the Fermi level the density of states, per eV and atom and averaged over about 0.1 eV, is highest (0.74) at −1.05 eV. Within 1.5 eV of the Fermi level it is lowest (0.14) at +1.15 eV."]}, "run_times": {"this_property": ["Our DFT code, r²SCAN+rVV10 single point with density of states, 2 runs (8 atoms, 256 k-points, 1,372-point k-mesh for the density of states): 19 to 24 s each on 16 vCPUs (AMD EPYC).", "Of these, the runs added for the analysis of the shells (methods run: r²SCAN+rVV10) used 6.4 vCPU-minutes.", "Of these, the runs added for the analysis of the Fermi level (methods run: r²SCAN+rVV10) used 5.1 vCPU-minutes.", "A calculation may also rest on runs that weren't added for it."]}}